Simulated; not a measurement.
{"formula": "MgSn2Se4", "space_group": "C2", "property": "band gap", "method": {"name": "HSE06, without phonons or spin–orbit coupling, but for the values that name the coupling", "program": "dft", "known_error": "In our tests on 150 semiconductors to which it gave 1 to 4 eV, HSE06 missed the measured gap by 0.3 eV on average, and was up to about 1 eV too narrow in ionic ones."}, "notes": ["HSE06's band edges were sought on its k-mesh, at points where the ground state's bands lie at or near their edges, and where its own levels pointed to a narrower gap. So a place that symmetry doesn't fix is usually taken from those bands, and is only rough.", "The change that spin–orbit coupling makes to the gap is from HSE06 made self-consistent with it.", "Coordinates of k are in the reciprocal axes of the conventional cell."], "values": {"band_gap_eV": 1.27, "gap_type": "indirect", "valence_top_at": "near k = (0.01, 1, 0.2)", "conduction_bottom_at": "zone-boundary point k = (0, 0, 0.5)", "least_direct_gap_eV": 1.45, "least_direct_gap_at": "zone-boundary point k = (0, 1, 0)", "band_gap_with_spin_orbit_eV": 1.24, "least_direct_gap_with_spin_orbit_eV": 1.41}, "structure": {"cell": {"a": 8.524, "b": 9.192, "c": 6.537, "beta": 126.54}, "sites": [["Mg", "2a", 0, 0, 0], ["Sn", "2a", 0, 0.444, 0], ["Sn", "2b", 0, 0.7532, 0.5], ["Se", "4c", 0.223, 0.6526, 0.9591], ["Se", "4c", 0.2285, 0.8954, 0.4506]], "relaxed_in": "r²SCAN+rVV10", "starting_structure": "a calculated one from the Alexandria database"}, "ground_state": {"method": "r²SCAN+rVV10", "program": "dft", "energy_above_hull_meV_per_atom": 130, "band_gap_eV": 0.86, "band_gap_with_spin_orbit_eV": 0.84, "magnetic_order": "none"}, "run_times": {"this_property": ["HSE06 single point with band energies, 2 runs (7 atoms): 15 s (3×3×3 k-mesh, bands at 3 k-points) and 24 s (80 k-points, bands at 5 k-points) on 16 vCPUs (AMD EPYC).", "HSE06+SOC single point with band energies (7 atoms, 3×3×3 k-mesh, bands at 3 k-points): 90 s on 16 vCPUs (AMD EPYC).", "Together these used 34 vCPU-minutes."]}}